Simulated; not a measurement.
{"formula": "TbFe6Sn6", "space_group": "Cmcm", "property": "plasma frequency and Fermi velocity", "method": {"name": "r²SCAN", "program": "Our DFT code and BoltzTraP2 26.3.1", "known_error": "In our tests on 28 metals, its plasma frequencies missed the measured ones by 13% in the median and were mostly too high, most of all in the magnets Fe and FeSn, at 1.7 and 2.6 times the measured."}, "notes": ["BoltzTraP2 interpolated the bands from 2038 irreducible k-points. The sums over the Fermi surface are at 300 K, without spin–orbit coupling. The plasma frequency is Drude's, unscreened. All electrons are taken to have one mean free path λ, which isn't calculated. Correlations that make electrons heavier are left out.", "These are the figures of the magnetic order that is given, and can change much with that order.", "The remaining notes are on the crystal's structure and ground state.", "Tb is calculated as trivalent, with its 4f electrons held in the core, so their moment and levels are left out. Its PAW file is pslibrary's, regenerated with an added f projector that was set by agreement with VASP.", "r²SCAN puts the magnetic metals Cr, Fe and Co too low in energy beside many of their compounds, so one that has been made can seem unstable, most of all where that element is among its competing phases. r²SCAN puts grey tin, the reference for Sn, about 0.1 eV per atom too far below white tin, the metal (against the real difference in Mehl et al., arXiv:2010.07168). So a metal's formation energy can be about 0.1 eV too high for each Sn atom, as our fit to measured intermetallics also finds, with a wide scatter. That changes its energy above the hull only where elemental Sn is a competing phase.", "r²SCAN can give a metal moments that are too large, or that the real one lacks, and can choose the wrong order."], "caution": "The crystal's structure or ground state is in some doubt; see the notes after the results.", "values": {"plasma_frequency_eV": 1.82, "rms_fermi_velocity_1e5_m_per_s": 2.47, "resistivity_times_mean_free_path_1e-16_ohm_m2": 39.4, "lowest_plasma_frequency_eV": 1.71, "highest_plasma_frequency_eV": 1.9, "resistivity_times_mean_free_path_along_best_axis_1e-16_ohm_m2": 38.2, "resistivity_times_mean_free_path_along_worst_axis_1e-16_ohm_m2": 41.7}, "structure": {"cell": {"a": 8.969, "b": 18.713, "c": 5.424}, "sites": [["Tb", "4c", 0, 0.1283, 0.25], ["Fe", "8d", 0.25, 0.25, 0], ["Fe", "8e", 0.2468, 0, 0], ["Fe", "8g", 0.247, 0.8751, 0.25], ["Sn", "4c", 0, 0.2956, 0.25], ["Sn", "4c", 0, 0.46, 0.25], ["Sn", "4c", 0, 0.7893, 0.25], ["Sn", "4c", 0, 0.9581, 0.25], ["Sn", "8g", 0.1637, 0.6247, 0.25]], "relaxed_in": "r²SCAN", "starting_structure": "a measured one from the Crystallography Open Database"}, "ground_state": {"method": "r²SCAN", "program": "our DFT code", "energy_above_hull_meV_per_atom": 70, "magnetic_order_without_4f_moments": "antiferromagnetic", "kind_of_order_is_decided_in_this_method": false}, "notes_on_the_results": {"notes": ["The plasma frequency is 1.90 eV along a, 1.85 along c and 1.71 along b, with a root mean square of 1.82. On their own k-mesh, these sums have 0.37 states per eV and atom at the Fermi level.", "The resistivity times λ is 38.2 × 10⁻¹⁶ Ω m² along c, 38.4 along a and 41.7 along b, with a harmonic mean of 39.4.", "The remaining notes are on the crystal's structure and ground state.", "The magnetic order is undecided, since the lowest states are too close to rank with confidence."]}, "run_times": {"this_property": ["Our DFT code, r²SCAN single point with band energies, 32 runs (52 atoms, 96 k-points, spin-polarised): from 1.8 min (bands at 24 k-points) to 8.6 min (bands at 170 k-points) on 16 vCPUs, summing to 3.4 h.", "BoltzTraP2, band interpolation and Boltzmann transport, 6 runs (52 atoms, 36 bands): from 4 s (24 irreducible k-points) to 31 s (2,038 irreducible k-points) on 4 vCPUs (Intel Xeon), summing to 64 s.", "Together these used 54 vCPU-hours."]}}